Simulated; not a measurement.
{"formula": "BaAgPuS3", "space_group": "Cmcm", "property": "effective masses", "method": {"name": "r²SCAN+rVV10 without spin–orbit coupling or phonons, as the bare bands' conductivity masses, averaged over each edge's carriers at 300 K", "program": "The DFT code and BoltzTraP2 26.3.1", "known_error": "We have no test on magnets or on bands as narrow as its electrons', whose masses depend strongly on the functional, and whose real carriers often hop as small polarons."}, "notes": ["A carrier's mass is the harmonic mean over directions.", "The distance to the next band is the least at one k-point, among the states within 0.1 eV of the edge.", "A density-of-states mass is that of one band with both spins which would hold as many carriers.", "The moments are held in their order, which a real crystal may have lost at 300 K. Another order, even of nearly the same energy, can halve or double a heavy mass.", "Values are capped at 50 mₑ. A heavier mass is only rough, and the interpolation's noise can make it far too light.", "In reality an actinide's 5f bands are much changed by spin–orbit coupling and by correlation, which are left out, so the figures for any edge that is made of them are only a rough guide.", "Coordinates of k are in the reciprocal axes of the conventional cell.", "The remaining notes are on the crystal's structure and ground state.", "A partly filled 5f shell has several states in r²SCAN, and a calculation can end in one that is up to 0.1 eV per atom above the lowest, with another gap and another ranking of the magnetic orders.", "r²SCAN puts the filled 5f levels of plutonium too high and the empty ones too low, so the real gap may be much wider than r²SCAN's.", "r²SCAN+rVV10 can choose the wrong magnetic order, or give one to a crystal that really has none."], "caution": "Some of these results are doubtful; see the notes after them.", "values": {"electron_mass_mₑ": 5.7, "electron_masses_by_direction_mₑ": {"along c": 2.9, "along a": 5.8, "along b": "over 50"}, "electron_density_of_states_mass_mₑ": 5.0, "effective_density_of_conduction_states_at_300_K_per_cm3": 2.8e+20, "conduction_bottom_at": "near k = (0.45, 0, 0)", "distance_to_the_next_conduction_band_of_its_spin_eV": 0.03, "distance_to_the_conduction_bottom_of_the_other_spin_eV": 0.66, "hole_mass_mₑ": 1.3, "hole_masses_by_direction_mₑ": {"along c": 0.67, "along a": 1.4, "along b": 4.9}, "hole_density_of_states_mass_mₑ": 0.91, "effective_density_of_valence_states_at_300_K_per_cm3": 2.2e+19, "valence_top_at": "Γ", "distance_to_the_next_valence_band_of_its_spin_eV": 0.14, "distance_to_the_valence_top_of_the_other_spin_eV": 1.37}, "structure": {"cell": {"a": 4.169, "b": 13.641, "c": 10.421}, "sites": [["Ag", "4c", 0, 0.4696, 0.25], ["Ba", "4c", 0, 0.747, 0.25], ["Pu", "4a", 0, 0, 0], ["S", "4c", 0, 0.0782, 0.25], ["S", "8f", 0, 0.3644, 0.053]], "relaxed_in": "r²SCAN+rVV10", "starting_structure": "a calculated one from the Alexandria database"}, "ground_state": {"method": "r²SCAN+rVV10", "program": "dft", "energy_above_hull_meV_per_atom": 0, "magnetic_order": "ferromagnetic", "kind_of_order_is_decided_in_this_method": false}, "notes_on_the_results": {"notes": ["Electrons, whose edge lies at a point near k = (0.45, 0, 0): 2.94 mₑ along c, 5.84 along a and 65 along b, with a harmonic mean of 5.69. Their density-of-states mass, that of one band with both spins which would hold as many carriers as all their valleys do, is 5.01 mₑ. At the edge's own wavevector, the next band of its spin lies 0.11 eV higher. Among the states within 0.1 eV of the edge, that vertical distance falls to about 0.03 eV. The other spin's edge lies about 0.66 eV higher.", "HSE06 puts the conduction bottom at zone-boundary point k = (0, 1, 0), so the electrons' masses may differ from these.", "The gap of these bands, 0.49 eV, is well under HSE06's, 1.63, so their edges may be other states than the real ones, or have other shapes.", "The remaining notes are on the crystal's structure and ground state.", "The ground state's moments on plutonium are the spins alone, without the orbital moments that spin–orbit coupling brings. The real moments on plutonium, and their order, may be quite different, or they may vanish.", "The magnetic order is undecided, since the lowest states are too close to rank with confidence.", "The gap depends on the order: in r²SCAN+rVV10 and on the same k-points, another state, with opposed spins and no net moment, has a gap that is 0.05 eV wider."]}, "run_times": {"this_property": ["r²SCAN+rVV10 single point with band energies, 7 runs (12 atoms, 144 k-points, spin-polarised): from 63 s (bands at 51 k-points) to 2.4 min (bands at 320 k-points) on 16 vCPUs (Intel Xeon), summing to 11 min.", "BoltzTraP2, band interpolation and Boltzmann transport (12 atoms, 10 bands, 538 irreducible k-points): 18 s on 4 vCPUs (Intel Xeon).", "Together these used 2.9 vCPU-hours."]}}